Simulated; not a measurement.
{"material": "amorphous SiO₂/largely crystalline HfO₂ with an oxide layer of 75% Dy and 25% Nb", "family": "dipole layers between amorphous silica and largely crystalline hafnia", "design": {"dopant": "Dy", "codopant": "Nb", "share": 25}, "added_cations_1e14_per_cm2": {"Dy": 5.44, "Nb": 1.81}, "method": "Learned potentials made this structure. NEP89 quenched the two films, and PET-MAD relaxed them, and then, with every mass set to 25 u, melted the middle of the stack at 5000 K, held it at 3200 K for 4.5 ps, cooled it to 1400 K in 9 ps and then to 100 K, and relaxed it. r²SCAN in our DFT code at 500 eV (PAW, Γ point, dipole correction) then relaxed it for up to 12 steps, towards 0.12 eV/Å. Atoms tagged 0 stayed where the potentials put them, and those tagged 2 moved as one body. The undoped stacks' and crystalline oxides' values were calculated beforehand in our DFT code, with the same PAW files. A threshold shift is the vacuum step of a blank, which is the same stack with a layer of HfO₂, less this stack's. The learned potential is poor for open 4f shells, so it melted Y in place of Dy, and only the DFT relaxation tells the two apart. There Dy is trivalent, with its 4f electrons held in the core, so their levels are left out of the gap.", "check_against_measurements": "This method missed its check: for six elements, differences between mean shifts were 0.32 V off, where 0.25 was allowed and predicting no change gives 0.44. That supports a large change's direction, and not its size. The other quantities are unchecked. Measured with Dy alone, in other stacks: about −0.25 V from a 1 nm cap, of which an unknown share reached the interface (Van Elshocht et al., Journal of Vacuum Science and Technology B 27, 209, 2009). No measured shift was compared for Nb.", "limits": "There is no silicon channel, gate metal or fixed charge, and the layer was put at the interface by hand. The potentials have no explicit long-range electrostatics. PET-MAD's energies favour large dipoles more than r²SCAN's do, so it probably exaggerates differences between layers. The slab's free faces can set its gap. The melt's height is fixed by an assumed volume for each oxide, which the added thickness mostly repeats.", "note": "This is one small glass. Its step scatters from glass to glass by 0.6 to 1.2 V, depending on the layer, so only the mean of many is a prediction. A state's shares are as our DFT code divides it among the atoms, and another division would give other shares.", "caution": "Some of these results are doubtful; see the notes after them.", "zero_of_the_shifts": "The blank only adds HfO₂ to HfO₂, which should shift nothing, yet its vacuum step lies 0.26 ± 0.05 V from that of the stack with no layer, for an unknown cause. So the zero of these shifts is unsure by about that much, and those from the blank were mostly more negative than the measured ones.", "threshold_shift_of_all_cells_V": {"mean": -0.32, "standard_error": 0.066, "cells": 128, "mean_from_the_stack_with_no_layer": -0.056}, "r2SCAN": {"vacuum_step_hafnia_less_silica_eV": -1.129, "slab_gap_eV": 3.325, "highest_filled_state_shares": {"O": 0.95, "Si": 0.0, "Hf": 0.05, "Dy": 0.0, "Nb": 0.0}, "lowest_empty_state_shares": {"O": 0.36, "Si": 0.01, "Hf": 0.02, "Dy": 0.04, "Nb": 0.58}, "threshold_shift_V": -0.479, "largest_force_left_eV_per_angstrom": 0.596, "dopants": {"Dy": {"effective_coordination_number": 4.87, "oxygen_bond_angstrom": 2.247, "share_of_its_oxygens_on_Si": 0.48, "share_of_its_oxygens_on_Hf": 0.48}, "Nb": {"effective_coordination_number": 4.5, "oxygen_bond_angstrom": 1.892, "share_of_its_oxygens_on_Si": 0.6, "share_of_its_oxygens_on_Hf": 0.1}}, "Si_O_Si_bridges": 41, "oxygens_on_one_Si": 14, "O_O_bonds": 0}, "structure_from_the_learned_potentials": {"cell_angstrom": [10.5, 10.5, 29.0], "elements": "O O O Si O Si O Si O O O Si Si O Si O Si O O Si O O O Si Si O O O Si Si O Si O Si O Si O Si O Si O O Si O Si O O O O Si O O O O O O O O O O Si O Si O Si O O O O O Si O Hf Hf O Hf O O O O O O Hf O Hf Hf O Hf O Hf O O O O O Hf Hf Hf O O Hf O Hf O O O O Hf Hf O O O Hf O O O Hf O O Hf O O O Hf O O O O O O Hf O Hf O O O Hf O O Hf O O Hf O Dy Dy Nb O O O O O Dy O Dy Nb O O Dy O O Dy O O O O", "tags": "1110100110100011111010010000001110010101011001001011010100111100100011102221121221221211112211121112121211212121221211222122212121112122121212211111111111111111111111", "positions_angstrom": [[2.633, 5.815, 9.89], [3.723, 1.38, 11.706], [4.811, 0.102, 9.734], [3.048, 6.274, 8.373], [5.702, 5.722, 9.658], [3.704, 4.766, 5.908], [3.866, 1.414, 7.418], [3.612, 0.077, 10.814], [0.793, 8.934, 12.219], [5.513, 8.206, 5.293], [7.152, 6.485, 11.655], [8.765, 9.824, 6.226], [5.03, 0.634, 8.235], [2.208, 0.648, 5.469], [2.189, 9.393, 12.939], [6.764, 9.133, 12.444], [5.653, 7.192, 8.931], [8.89, 8.198, 11.207], [8.375, 1.491, 9.793], [8.962, 6.721, 6.417], [3.24, 4.536, 12.359], [8.94, 5.704, 7.696], [10.147, 10.12, 5.381], [2.292, 4.798, 11.103], [7.987, 1.631, 8.212], [7.657, 6.452, 5.446], [0.04, 3.918, 8.854], [5.44, 9.821, 7.343], [5.764, 9.775, 5.736], [8.961, 4.293, 8.493], [2.464, 8.255, 14.121], [7.262, 8.076, 11.339], [0.709, 1.517, 8.833], [3.611, 1.467, 5.818], [2.461, 5.691, 5.305], [0.043, 4.596, 13.047], [8.666, 0.412, 7.415], [8.921, 1.591, 11.298], [1.766, 6.825, 7.552], [1.032, 10.443, 8.951], [6.324, 6.992, 7.49], [8.07, 4.542, 9.837], [5.064, 2.323, 15.503], [6.371, 1.542, 8.285], [6.106, 6.777, 5.885], [9.333, 0.146, 11.953], [8.414, 3.063, 7.563], [5.112, 5.533, 5.482], [3.429, 9.33, 11.886], [1.471, 6.856, 5.942], [6.462, 8.227, 9.893], [10.398, 9.649, 9.766], [4.819, 0.511, 5.141], [3.502, 1.939, 15.361], [8.879, 8.308, 6.822], [6.339, 4.121, 11.782], [3.632, 4.993, 7.528], [3.628, 3.132, 5.495], [2.344, 10.363, 9.841], [10.268, 2.481, 11.145], [10.016, 9.319, 11.287], [0.042, 5.806, 14.24], [1.202, 9.896, 5.888], [1.726, 8.403, 5.408], [6.834, 5.203, 10.696], [1.096, 9.805, 7.492], [4.09, 7.516, 8.571], [7.354, 10.024, 5.409], [7.874, 2.023, 12.46], [2.06, 3.312, 10.404], [0.663, 2.794, 9.805], [10.402, 6.494, 5.675], [4.159, 9.401, 23.425], [9.416, 9.396, 23.437], [5.306, 0.648, 23.859], [3.237, 9.559, 19.61], [1.754, 4.257, 20.229], [0.38, 2.396, 22.04], [5.659, 2.632, 13.997], [5.632, 5.9, 22.04], [5.302, 4.151, 23.854], [7.025, 7.581, 19.902], [4.155, 5.898, 23.424], [8.162, 2.397, 21.854], [5.854, 4.09, 18.469], [1.497, 0.648, 22.322], [4.188, 3.988, 19.586], [0.507, 7.709, 18.566], [9.77, 9.345, 18.24], [8.381, 5.9, 19.656], [0.383, 9.398, 22.042], [8.157, 5.9, 21.853], [1.71, 0.598, 20.201], [6.976, 4.179, 20.19], [5.819, 0.912, 15.849], [1.492, 7.647, 22.318], [5.65, 8.002, 18.161], [2.932, 2.364, 19.795], [0.799, 7.636, 16.365], [2.866, 0.653, 23.798], [0.435, 0.561, 18.458], [0.059, 7.643, 23.852], [3.238, 5.986, 19.689], [5.302, 7.649, 23.856], [4.285, 7.786, 19.805], [9.547, 7.592, 20.042], [8.12, 0.649, 23.816], [7.477, 0.683, 17.037], [4.157, 2.398, 23.427], [6.828, 2.309, 18.212], [2.905, 5.895, 21.835], [10.425, 3.963, 16.564], [1.493, 4.146, 22.32], [2.911, 9.409, 21.837], [5.249, 3.619, 16.471], [5.637, 9.401, 22.045], [8.267, 2.216, 19.755], [4.226, 9.306, 17.684], [2.862, 4.15, 23.793], [9.414, 2.394, 23.437], [0.377, 5.895, 22.037], [1.789, 9.458, 18.19], [8.117, 7.649, 23.81], [6.747, 4.149, 22.336], [0.059, 4.145, 23.854], [7.132, 9.538, 18.081], [2.91, 2.396, 21.836], [9.574, 0.677, 20.021], [2.863, 7.65, 23.788], [7.093, 0.591, 20.28], [8.377, 9.385, 19.776], [9.193, 1.603, 17.699], [9.411, 5.894, 23.436], [9.465, 4.003, 19.61], [8.116, 4.148, 23.81], [8.166, 9.406, 21.854], [0.581, 4.324, 18.446], [0.063, 0.646, 23.857], [1.777, 7.654, 20.169], [6.752, 0.65, 22.339], [1.488, 2.46, 18.37], [5.636, 2.399, 22.046], [6.747, 7.65, 22.337], [2.876, 5.734, 15.414], [2.802, 10.323, 16.073], [5.039, 5.831, 15.789], [1.521, 6.808, 14.958], [0.822, 5.219, 11.768], [6.817, 5.351, 14.53], [8.236, 3.272, 15.081], [2.131, 0.244, 13.81], [9.767, 6.078, 18.054], [6.987, 0.386, 13.645], [0.949, 0.678, 16.428], [8.732, 5.225, 16.125], [7.265, 3.892, 13.464], [7.339, 5.362, 17.854], [4.765, 5.955, 18.078], [2.879, 2.526, 13.213], [1.846, 5.95, 18.249], [8.953, 4.492, 12.773], [10.114, 2.075, 15.453], [5.972, 7.592, 16.271], [0.706, 3.262, 13.708], [4.118, 0.867, 19.389], [8.402, 0.427, 15.266]]}, "structure_after_r2SCAN": {"cell_angstrom": [10.5, 10.5, 29.0], "elements": "O O O Si O Si O Si O O O Si Si O Si O Si O O Si O O O Si Si O O O Si Si O Si O Si O Si O Si O Si O O Si O Si O O O O Si O O O O O O O O O O Si O Si O Si O O O O O Si O Hf Hf O Hf O O O O O O Hf O Hf Hf O Hf O Hf O O O O O Hf Hf Hf O O Hf O Hf O O O O Hf Hf O O O Hf O O O Hf O O Hf O O O Hf O O O O O O Hf O Hf O O O Hf O O Hf O O Hf O Dy Dy Nb O O O O O Dy O Dy Nb O O Dy O O Dy O O O O", "tags": "1110100110100011111010010000001110010101011001001011010100111100100011102221121221221211112211121112121211212121221211222122212121112122121212211111111111111111111111", "positions_angstrom": [[2.632, 5.784, 9.86], [4.035, 1.224, 11.807], [4.82, 0.006, 9.695], [3.048, 6.274, 8.373], [5.676, 5.665, 9.62], [3.704, 4.766, 5.908], [3.866, 1.414, 7.418], [3.642, 0.092, 10.786], [0.673, 8.667, 12.328], [5.513, 8.206, 5.293], [7.102, 6.393, 11.64], [8.765, 9.824, 6.226], [5.03, 0.634, 8.235], [2.208, 0.648, 5.469], [2.002, 9.526, 12.799], [6.75, 9.015, 12.388], [5.641, 7.146, 8.921], [8.869, 8.073, 11.08], [8.363, 1.429, 9.772], [8.962, 6.721, 6.417], [3.266, 4.481, 12.263], [8.94, 5.704, 7.696], [10.147, 10.12, 5.381], [2.296, 4.74, 11.035], [7.987, 1.631, 8.212], [7.657, 6.452, 5.446], [0.04, 3.918, 8.854], [5.44, 9.821, 7.343], [5.764, 9.775, 5.736], [8.961, 4.293, 8.493], [2.448, 8.674, 14.153], [7.249, 7.97, 11.292], [0.524, 1.468, 8.798], [3.611, 1.467, 5.818], [2.461, 5.691, 5.305], [0.035, 4.563, 12.934], [8.666, 0.412, 7.415], [8.955, 1.48, 11.25], [1.766, 6.825, 7.552], [1.064, 10.457, 8.951], [6.324, 6.992, 7.49], [8.067, 4.522, 9.818], [5.036, 2.148, 15.319], [6.371, 1.542, 8.285], [6.106, 6.777, 5.885], [9.378, 0.017, 11.829], [8.414, 3.063, 7.563], [5.112, 5.533, 5.482], [3.204, 9.309, 11.719], [1.471, 6.856, 5.942], [6.456, 8.168, 9.867], [10.656, 9.457, 9.82], [4.819, 0.511, 5.141], [3.498, 1.707, 15.112], [8.879, 8.308, 6.822], [6.33, 3.981, 11.675], [3.632, 4.993, 7.528], [3.628, 3.132, 5.495], [2.383, 10.736, 9.793], [10.261, 2.425, 11.121], [10.023, 9.144, 11.25], [0.006, 5.786, 14.097], [1.202, 9.896, 5.888], [1.726, 8.403, 5.408], [6.8, 5.127, 10.657], [1.096, 9.805, 7.492], [4.09, 7.516, 8.571], [7.354, 10.024, 5.409], [7.904, 1.889, 12.398], [2.056, 3.23, 10.363], [0.63, 2.747, 9.772], [10.402, 6.494, 5.675], [4.302, 9.185, 23.135], [9.559, 9.18, 23.147], [5.449, 0.432, 23.569], [3.38, 9.358, 19.379], [1.878, 4.046, 19.931], [0.523, 2.18, 21.751], [5.67, 2.526, 13.857], [5.775, 5.684, 21.75], [5.445, 3.935, 23.564], [7.161, 7.372, 19.642], [4.298, 5.682, 23.135], [8.305, 2.181, 21.564], [5.976, 3.918, 18.202], [1.64, 0.432, 22.033], [4.322, 3.792, 19.329], [0.633, 7.483, 18.317], [9.923, 9.114, 17.996], [8.52, 5.677, 19.387], [0.526, 9.182, 21.752], [8.3, 5.684, 21.564], [1.847, 0.39, 19.92], [7.112, 3.977, 19.912], [5.808, 0.741, 15.663], [1.635, 7.431, 22.029], [5.795, 7.777, 17.919], [3.063, 2.166, 19.504], [0.822, 7.506, 16.126], [3.009, 0.437, 23.508], [0.552, 0.348, 18.176], [0.202, 7.427, 23.562], [3.362, 5.772, 19.406], [5.445, 7.433, 23.566], [4.422, 7.569, 19.55], [9.685, 7.364, 19.777], [8.263, 0.433, 23.526], [7.539, 0.498, 16.785], [4.3, 2.182, 23.137], [6.947, 2.158, 17.92], [3.048, 5.679, 21.546], [10.484, 3.677, 16.314], [1.636, 3.93, 22.03], [3.054, 9.193, 21.548], [5.172, 3.437, 16.291], [5.78, 9.185, 21.756], [8.395, 2.01, 19.462], [4.392, 9.123, 17.492], [3.005, 3.934, 23.504], [9.557, 2.178, 23.147], [0.52, 5.679, 21.747], [1.944, 9.248, 17.93], [8.26, 7.433, 23.521], [6.89, 3.933, 22.046], [0.202, 3.929, 23.565], [7.282, 9.3, 17.786], [3.052, 2.18, 21.546], [9.707, 0.477, 19.754], [3.006, 7.434, 23.498], [7.221, 0.377, 19.965], [8.512, 9.178, 19.494], [9.276, 1.337, 17.437], [9.554, 5.678, 23.146], [9.599, 3.778, 19.307], [8.259, 3.932, 23.52], [8.309, 9.19, 21.565], [0.716, 4.103, 18.14], [0.206, 0.43, 23.568], [1.919, 7.432, 19.891], [6.894, 0.434, 22.05], [1.628, 2.239, 18.074], [5.779, 2.183, 21.757], [6.89, 7.434, 22.047], [2.885, 5.974, 14.943], [2.99, 10.102, 16.006], [5.005, 5.688, 15.542], [1.472, 6.98, 14.585], [0.83, 5.188, 11.665], [6.868, 5.177, 14.448], [8.286, 3.065, 14.899], [1.671, 0.507, 13.218], [9.914, 5.851, 17.787], [6.861, 0.31, 13.498], [1.045, 0.435, 16.163], [8.847, 5.028, 15.886], [7.291, 3.743, 13.35], [7.444, 5.221, 17.607], [4.866, 5.762, 17.808], [2.862, 2.454, 13.049], [1.993, 5.734, 17.94], [8.954, 4.411, 12.645], [10.212, 1.809, 15.13], [5.973, 7.424, 16.004], [0.725, 3.253, 13.582], [4.25, 0.666, 19.125], [8.396, 0.257, 15.005]]}, "notes_on_the_results": {"known_limit": "Where our DFT code holds a lanthanide's 4f shell in the core, it uses pslibrary's PAW files with an added f projector. That projector was set by agreement with VASP, so a repeat in VASP isn't wholly independent. "}, "run_times": ["melt and quench of 2 cells with the learned potential PET-MAD, 64 runs (166 atoms): 2,020 to 5,031 s each on 4 vCPUs (AMD EPYC, Intel Xeon).", "r²SCAN relaxation in our DFT code, 128 runs (166 atoms): 117 to 952 s each on 16 vCPUs (AMD EPYC, Intel Xeon).", "HSE06 single point in our DFT code, 4 runs (166 atoms): 514 to 1,185 s each on 16 vCPUs (AMD EPYC, Intel Xeon)."]}